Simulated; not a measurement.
{"formula": "NiGa", "space_group": "Pm-3m", "property": "relaxed structure and ground state", "method": {"name": "vdW-DF2", "program": "VASP 6.6.1", "in_general": "The crystal is relaxed with density functional theory in VASP, a plane-wave PAW code, using vdW-DF2, a nonlocal van der Waals functional, with spin. DFT starts from a learned potential's guess (PET-MAD or PET-OMat) where that lies near the starting structure, and from the starting structure too where the guess goes far. A few collinear magnetic orders are tried wherever a moment survives, and the relaxation keeps the starting symmetry unless such an order lowers it. All this is at 0 K, for perfectly ordered crystals, without zero-point energy, spin–orbit coupling or a Hubbard U. VASP gives the energies, forces and stresses, and our own optimiser moves the atoms and the cell, with the stress corrected for the finite cutoff."}, "values": {"volume_Å3_per_atom": 13.76, "density_g_per_cm3": 7.75, "formation_energy_eV_per_atom": -0.117, "band_gap_eV": 0.0, "magnetic_order": "none"}, "structure": {"cell": {"a": 3.019}, "sites": [["Ni", "1a", 0, 0, 0], ["Ga", "1b", 0.5, 0.5, 0.5]], "relaxed_in": "vdW-DF2", "starting_structure": "a measured one from the Crystallography Open Database", "before_relaxation": {"space_group": "Pm-3m", "cell": {"a": 2.886}, "sites": [["Ni", "1a", 0, 0, 0], ["Ga", "1b", 0.5, 0.5, 0.5]]}}, "measured": ["Measured at an unlisted temperature: a = 2.886 Å (Guérin and Guivarc’h, Journal of Applied Physics 66, 2122, 1989; COD 1523760). The relaxed volume is 14.5% larger."], "notes_on_the_results": {"notes": ["Relaxed NiGa: space group Pm-3m, 2 atoms in the primitive cell, 13.76 Å³ per atom, 7.75 g/cm³", "Neighbours: Ni has 8 Ga at 2.61 Å and 6 Ni at 3.02 Å. Ga has 8 Ni at 2.61 Å and 6 Ga at 3.02 Å.", "Formation energy: −0.117 eV per atom, from ferromagnetic fcc Ni (space group Fm-3m) and α-Ga (space group Cmce).", "Magnetism: no moments. No lower state came from starting with parallel spins.", "Band gap (vdW-DF2): none, so it is a metal. The density of states at the Fermi level, averaged over about 0.1 eV, is 0.54 per eV per atom."]}, "run_times": {"this_calculation": ["VASP, vdW-DF2 single point, 4 runs (2 atoms, light settings): from 10 s (1,458 k-points) to 20 s (1,458 k-points, spin-polarised) on 16 vCPUs, summing to 68 s.", "The learned potential PET-OMat, finite-difference Hessian to precondition DFT's relaxation, 2 runs (2 atoms): 10 to 12 s each on 4 vCPUs (AMD EPYC).", "VASP, vdW-DF2 relaxation, 2 runs (2 atoms, 3 steps): 44 s (2,048 k-points) and 51 s (4,000 k-points) on 16 vCPUs (AMD EPYC).", "VASP, vdW-DF2 single point with band energies (2 atoms, 1,458 k-points, bands at 140 k-points): 28 s on 16 vCPUs (Intel Xeon).", "Together these used 52 vCPU-minutes."]}}